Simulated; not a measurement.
{"formula": "InVO4", "space_group": "Cmcm", "property": "the elastic constants, and the bulk, shear and Young's moduli", "method": {"name": "small strains, starting from the crystal as relaxed in vdW-DF3-opt2", "program": "VASP 6.6.1", "run_in": "vdW-DF3-opt2", "as_run": ["VASP strained the relaxed crystal, in vdW-DF3-opt2."], "by_quantity": ["bulk modulus: vdW-DF3-opt2, Hill's mean"], "in_general": "The cell is strained slightly along each independent direction, its atoms are relaxed, and the elastic constants are read from the stresses, in the ground state's own method and magnetic order. The moduli are Hill's means for a dense polycrystal at 0 K. They say how a perfect crystal gives at first, and nothing of when it yields or breaks. Our DFT code, VASP or ABINIT gives the forces and stresses, and our own scripts fit the constants to them. Outside our DFT code they also relax the atoms, and they correct VASP's stress for its cutoff."}, "notes": ["VASP strained the relaxed crystal, in vdW-DF3-opt2."], "structure": {"cell": {"a": 5.774, "b": 8.517, "c": 6.653}, "sites": [["In", "4a", 0, 0, 0], ["V", "4c", 0, 0.3618, 0.25], ["O", "8f", 0, 0.25, 0.0442], ["O", "8g", 0.2433, 0.9777, 0.25]], "relaxed_in": "vdW-DF3-opt2", "starting_structure": "a measured one from the Crystallography Open Database"}, "values": {"bulk_modulus_in_GPa": 80, "shear_modulus_in_GPa": 42, "Young's_modulus_in_GPa": 106}, "notes_on_the_results": {"notes": ["Elastic constants in GPa (atoms relaxed under strains of about 1%, x along a and y in the plane of a and b): C₁₁ = 200, C₁₂ = 63.3, C₁₃ = 72.0, C₂₂ = 93.7, C₂₃ = 37.9, C₃₃ = 141, C₄₄ = 44.2, C₅₅ = 48.7, C₆₆ = 33.7.", "A polycrystal, by Hill's mean: bulk modulus 80.2 GPa, shear modulus 41.5 GPa, Young's modulus 106 GPa, Poisson's ratio 0.28."]}, "run_times": {"this_calculation": ["The learned potential PET-OMat, finite-difference Hessian to precondition DFT's relaxation, 7 runs (12 atoms): 9 to 14 s each on 4 vCPUs (Intel Xeon), summing to 81 s.", "VASP, vdW-DF3-opt2 relaxation in a fixed cell for the elastic constants, 7 runs (12 atoms, 128 k-points): from 3.4 min to 7.5 min (both of those: 3 steps) on 16 vCPUs, summing to 41 min.", "Together these used 11 vCPU-hours."]}}